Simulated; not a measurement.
{"formula": "Sr4CrTa3O12", "space_group": "Im-3m", "property": "magnetic moments under pressure", "method": {"name": "r²SCAN+U (U = 1 eV on Cr), from cells of slightly less and more volume with the shape and atoms relaxed, at 0 K", "program": "dft", "known_error": "In our tests of r²SCAN on three strongly magnetic metals, the net moment's fall with pressure was within 12% of the measured one in two of them, but three times too small in YFe₂, and in 29 crystals whose d ln m/d ln V was 1 or more, another meta-GGA found no magnetic order in half, and typically differed by a factor of two in the rest."}, "notes": ["The values leave out spin–orbit coupling.", "The remaining notes are on the crystal's structure and ground state.", "r²SCAN+U can choose the wrong magnetic order, or give one to a crystal that really has none."], "caution": "The crystal's structure or ground state is in some doubt; see the notes after the results.", "values": {"log_moment_slope_with_log_volume": 0.41, "hydrostatic_bulk_modulus_GPa": 189}, "structure": {"cell": {"a": 7.989}, "sites": [["Sr", "8c", 0.25, 0.25, 0.25], ["Cr", "2a", 0, 0, 0], ["Ta", "6b", 0, 0.5, 0.5], ["O", "12d", 0.25, 0, 0.5], ["O", "12e", 0.2504, 0, 0]], "relaxed_in": "r²SCAN+U (U = 1 eV on Cr)", "starting_structure": "a calculated one from the Alexandria database"}, "ground_state": {"method": "r²SCAN+U", "program": "dft", "energy_above_hull_meV_per_atom": 79, "magnetic_order": "ferromagnetic"}, "notes_on_the_results": {"notes": ["With 2% less and more volume (steps of 0.02 in ln V), and the shape and atoms relaxed, in the same magnetic order, the pressure changes by +3.95 and −3.61 GPa, which is a bulk modulus of 189 GPa.", "The integral of the spin density's size, which is 0.23 μB per atom, changes by −0.85% when squeezed and by +0.78% when stretched, so d ln m/d ln V is 0.41. The net moment changes by +0.001 and −0.001 μB per formula unit.", "The remaining notes are on the crystal's structure and ground state.", "The lowest calculated mixture of competing phases rests on the fitted energy of Cr, with which that metal's compounds are usually off by 0.1 eV for each of its atoms, and seldom by over 0.3. Alloys and other metal-rich compounds of Cr are left out in r²SCAN+U, and one of them might lower the mixture.", "The ground state's Fermi level lies about 1.1 eV above a gap of about 1.9 eV, with 2 electrons between them for every 20 atoms.", "The crystal comes out as a metal with its U, which suits insulators: a U favours moments, and an order of charges or orbitals that would open a gap can be missed."]}, "run_times": {"this_property": ["r²SCAN+U relaxation in a fixed cell, 3 runs (20 atoms, 7×7×7 k-mesh, spin-polarised, 3 steps): 19 to 29 s each on 16 vCPUs (Intel Xeon), summing to 77 s."]}}